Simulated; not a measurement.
{"formula": "Sc4MgPd2Zn", "space_group": "R-3m", "property": "plasma frequency and Fermi velocity", "method": {"name": "r²SCAN", "program": "The DFT code and BoltzTraP2 26.3.1", "known_error": "In our tests on 28 metals, its plasma frequencies missed the measured ones by 13% in the median and were mostly too high, most of all in the magnets Fe and FeSn, at 1.7 and 2.6 times the measured."}, "notes": ["BoltzTraP2 interpolated the bands from 1030 irreducible k-points. The sums over the Fermi surface are at 300 K, without spin–orbit coupling. The plasma frequency is Drude's, unscreened. All electrons are taken to have one mean free path λ, which isn't calculated. Correlations that make electrons heavier are left out."], "values": {"plasma_frequency_eV": 3.54, "rms_fermi_velocity_1e5_m_per_s": 3.78, "resistivity_times_mean_free_path_1e-16_ohm_m2": 15.6, "lowest_plasma_frequency_eV": 3.43, "highest_plasma_frequency_eV": 3.6, "resistivity_times_mean_free_path_along_best_axis_1e-16_ohm_m2": 15.2, "resistivity_times_mean_free_path_along_worst_axis_1e-16_ohm_m2": 16.3}, "structure": {"cell": {"a": 4.746, "c": 23.393}, "sites": [["Sc", "6c", 0, 0, 0.1298], ["Sc", "6c", 0, 0, 0.3803], ["Mg", "3a", 0, 0, 0], ["Pd", "6c", 0, 0, 0.2557], ["Zn", "3b", 0, 0, 0.5]], "relaxed_in": "r²SCAN", "starting_structure": "a calculated one from the Alexandria database"}, "ground_state": {"method": "r²SCAN", "program": "dft", "energy_above_hull_meV_per_atom": 45, "magnetic_order": "none"}, "notes_on_the_results": {"notes": ["The plasma frequency is 3.60 eV in the ab plane and 3.43 along c, with a root mean square of 3.54. On their own k-mesh, these sums have 0.64 states per eV and atom at the Fermi level.", "The resistivity times λ is 15.2 × 10⁻¹⁶ Ω m² in the ab plane and 16.3 along c, with a harmonic mean of 15.6."]}, "run_times": {"this_property": ["r²SCAN single point with band energies, 2 runs (8 atoms, 338 k-points): 15 s (bands at 58 k-points) and 21 s (bands at 144 k-points) on 4 vCPUs (AMD EPYC).", "r²SCAN single point with band energies, 5 runs (8 atoms, 338 k-points): from 14 s (bands at 320 k-points) to 20 s (bands at 1,030 k-points) on 16 vCPUs (AMD EPYC), summing to 81 s.", "BoltzTraP2, band interpolation and Boltzmann transport, 4 runs (8 atoms, 6 bands): from 5 s (58 irreducible k-points) to 10 s (1,030 irreducible k-points) on 4 vCPUs (AMD EPYC), summing to 26 s.", "Together these used 26 vCPU-minutes."]}}